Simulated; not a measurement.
{"formula": "Cu3Ti2Ta2O12", "space_group": "C2/m", "property": "surface energy and band edges", "of": {"face": "(1 1 -1)", "terminations": ["2 O, with O at 0.28 Å beneath it as cut", "2 O, with Cu2TiTaO2 at 0.99 Å beneath it as cut"]}, "method": {"name": "r²SCAN on a slab", "program": "dft"}, "notes": ["The slab's two sides differ, so its energy and stress are their means, and any pair of numbers is in the order of the terminations.", "The slab is bare and stoichiometric. A learned potential (PET-OMat) chose its cut.", "The values leave out spin–orbit coupling.", "The remaining notes are on the crystal's structure and ground state.", "r²SCAN can choose the wrong magnetic order, or give one to a crystal that really has none."], "caution": "Some of these results are doubtful; see the notes after them.", "values": {"mean_surface_energy_J_per_m2": null, "ionisation_energy_eV": null, "electron_affinity_eV": null}, "structure": {"cell": {"a": 10.456, "b": 7.441, "c": 7.433, "beta": 134.67}, "sites": [["Cu", "2a", 0, 0, 0], ["Cu", "2b", 0, 0.5, 0], ["Cu", "2c", 0, 0, 0.5], ["Ti", "4e", 0.25, 0.25, 0], ["Ta", "4f", 0.25, 0.25, 0.5], ["O", "4i", 0.3155, 0, 0.0034], ["O", "4i", 0.3201, 0, 0.6305], ["O", "8j", 0.0004, 0.1886, 0.6826], ["O", "8j", 0.1887, 0.1824, 0.1885]], "relaxed_in": "r²SCAN", "starting_structure": "a calculated one from the Materials Project", "slab": {"atoms": 114, "thickness_A": 15.8, "surface_cell": {"a": 7.44, "b": 10.52, "gamma": 90.4}}}, "ground_state": {"method": "r²SCAN", "program": "dft", "energy_above_hull_meV_per_atom": 24, "magnetic_order": "antiferromagnetic"}, "notes_on_the_results": {"notes": ["As cut, the slab has an electric field inside, from a polar cut or from charge that passes between its sides, and it wasn't relaxed. Another termination of this face needn't have one. Such a field tilts a slab's levels, and makes its energy depend on its thickness. So its figures are unreliable, and none is given as a value.", "The cut breaks 5.1 Ta–O (1.98 Å), 5.1 Ti–O (1.97 to 1.98 Å) and 2.6 Cu–O (1.95 Å) bonds per nm², besides 7.7 Cu–O (2.75 Å) contacts, for the two new faces together.", "The remaining notes are on the crystal's structure and ground state.", "Without a U, the gap in r²SCAN of a compound with moments on an open d shell can be several times too narrow."], "on_the_method": {"known_error": "None applies, since it gives no value."}}, "run_times": {"this_property": ["The learned potential PET-OMat, first guess at the structure, which DFT may not use (38 atoms): 8 s on 4 vCPUs (Intel Xeon).", "The learned potential PET-OMat, screening and relaxations of candidate slabs, 6 runs: from 97 s (at most 96 atoms, 1 face) to 6.5 min (at most 96 atoms, 7 faces) on 16 vCPUs, summing to 22 min.", "r²SCAN single point, 20 runs (spin-polarised): from 12 s (38 atoms, 30 k-points) to 10 min (114 atoms, 64 k-points, cell with vacuum) on 16 vCPUs, summing to 47 min.", "r²SCAN single point, 2 runs (114 atoms, 48 k-points, spin-polarised, cell with vacuum): 9.6 to 11 min each on 32 vCPUs (Intel Xeon).", "r²SCAN relaxation in a fixed cell, 2 runs (spin-polarised, cell with vacuum): 1.8 min (76 atoms, 6 k-points, 8 steps) and 2.8 min (114 atoms, 9 k-points, 7 steps) on 16 vCPUs (AMD EPYC).", "r²SCAN single point with band energies, 2 runs (spin-polarised): 14 s (38 atoms, 3×3×3 k-mesh, bands at 1 k-point) and 3.3 min (114 atoms, 12 k-points, bands at 14 k-points, cell with vacuum) on 16 vCPUs (AMD EPYC).", "HSE06 single point with band energies (38 atoms, 3×3×3 k-mesh, bands at 7 k-points, spin-polarised): 75 s on 32 vCPUs (AMD EPYC).", "HSE06 single point (76 atoms, 6 k-points, spin-polarised, cell with vacuum): 9.2 min on 16 vCPUs (AMD EPYC).", "Together these used 35 vCPU-hours.", "These runs were for 5 cuts of its faces together."]}}